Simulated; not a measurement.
{"formula": "C11H16ClNO2", "space_group": "P-1", "property": "effective masses", "method": {"name": "r²SCAN+rVV10 without spin–orbit coupling or phonons, as the bare bands' conductivity masses, averaged over each edge's carriers at 300 K", "program": "The DFT code and BoltzTraP2 26.3.1"}, "notes": ["A carrier's mass is the harmonic mean over directions.", "The distance to the next band is the least at one k-point, among the states within 0.1 eV of the edge.", "A density-of-states mass gives the effective density of states at 300 K, and can lie under the conductivity mass where a band isn't parabolic.", "Values are capped at 50 mₑ. A heavier mass is only rough, and the interpolation's noise can make it far too light.", "Coordinates of k are in the reciprocal axes of the conventional cell.", "The remaining notes are on the crystal's structure and ground state.", "In a crystal of molecules, the gap in r²SCAN+rVV10 was typically 35 to 45% narrower than by G₀W₀ in our tests."], "caution": "The crystal's structure or ground state is in some doubt; see the notes after the results.", "structure": {"cell": {"a": 7.047, "b": 9.09, "c": 9.258, "alpha": 77.06, "beta": 82.02, "gamma": 72.28}, "sites": [["C", "2i", 0.0342, 0.2231, 0.0663], ["C", "2i", 0.0384, 0.1775, 0.233], ["C", "2i", 0.0357, 0.6839, 0.6876], ["C", "2i", 0.3143, 0.8308, 0.4966], ["C", "2i", 0.3146, 0.4666, 0.779], ["C", "2i", 0.3473, 0.5433, 0.297], ["C", "2i", 0.3856, 0.6782, 0.6001], ["C", "2i", 0.4123, 0.3992, 0.3911], ["C", "2i", 0.426, 0.7708, 0.1081], ["C", "2i", 0.475, 0.7558, 0.9449], ["C", "2i", 0.4857, 0.6142, 0.2105], ["H", "2i", 0.0344, 0.4079, 0.2584], ["H", "2i", -0.002, 0.7216, 0.572], ["H", "2i", 0.0435, 0.9108, 0.7282], ["H", "2i", 0.1314, 0.1369, 0.8896], ["H", "2i", 0.1927, 0.1158, 0.2593], ["H", "2i", 0.191, 0.8331, 0.4355], ["H", "2i", 0.1889, 0.6042, 0.2919], ["H", "2i", 0.1963, 0.4221, 0.8428], ["H", "2i", 0.2632, 0.9295, 0.5558], ["H", "2i", 0.2663, 0.8245, 0.1286], ["H", "2i", 0.3082, 0.3438, 0.4636], ["H", "2i", 0.3658, 0.3, 0.0773], ["H", "2i", 0.3938, 0.6821, 0.9178], ["H", "2i", 0.4393, 0.8499, 0.4184], ["H", "2i", 0.4337, 0.8714, 0.872], ["H", "2i", 0.504, 0.8484, 0.1334], ["O", "2i", 0.0549, 0.6475, -0.0005], ["O", "2i", 0.1391, 0.1054, 1.0007], ["N", "2i", 0.2536, 0.6083, 0.6887], ["Cl", "2i", 0.1527, 0.1762, 0.6732]], "relaxed_in": "r²SCAN+rVV10", "starting_structure": "a measured one from the Crystallography Open Database"}, "values": {"electron_mass_mₑ": 38, "electron_masses_by_direction_mₑ": {"at 10° from b": 20, "at 14° from [1−11]": 43, "at 22° from [10−1]": "over 50"}, "electron_density_of_states_mass_mₑ": 20, "effective_density_of_conduction_states_at_300_K_per_cm3": 2.3e+21, "conduction_bottom_at": "zone-boundary point k = (0.5, 0, 0.5)", "distance_to_the_next_conduction_band_eV": 0.0, "hole_mass_mₑ": 5.8, "hole_masses_by_direction_mₑ": {"at 3° from b": 2.4, "at 12° from the normal to the ab plane": 17, "at 8° from the normal to the bc plane": 28}, "hole_density_of_states_mass_mₑ": 7.4, "effective_density_of_valence_states_at_300_K_per_cm3": 5e+20, "valence_top_at": "zone-boundary point k = (0, 0, 0.5)", "distance_to_the_next_valence_band_eV": 0.01}, "ground_state": {"method": "r²SCAN+rVV10", "program": "dft", "energy_above_hull_meV_per_atom": 136, "magnetic_order": "none"}, "notes_on_the_results": {"notes": ["The conduction band comes within 0.02 eV of its bottom at the zone-boundary point k = (0, 0, 0.5) too.", "Electrons, whose edge lies at the zone-boundary point k = (0.5, 0, 0.5): 20.3 mₑ at 10° from b, 43.4 at 14° from [1−11] and 170 at 22° from [10−1], with a harmonic mean of 38.4. Their band comes within 0.02 eV of that edge at the zone-boundary point k = (0, 0, 0.5), where the gap counts as direct. Their density-of-states mass, with all bands and valleys, is 20.1 mₑ. At the edge's own wavevector, the next band lies 0.03 eV higher. Among the states within 0.1 eV of the edge, that vertical distance falls to zero.", "The remaining notes are on the crystal's structure and ground state.", "Its volume ends 6% smaller and its cell's a ends 6% shorter than in the measured structure from which it began. The calculation leaves out thermal and zero-point expansion."], "on_the_method": {"known_error": "We have no test on crystals of molecules or on bands as narrow as its electrons' and holes', whose masses depend strongly on the functional, and whose real carriers often hop as small polarons."}}, "run_times": {"this_property": ["r²SCAN+rVV10 single point with band energies, 6 runs (62 atoms, 18 k-points): from 11 s (bands at 7 k-points) to 76 s (bands at 320 k-points) on 16 vCPUs (Intel Xeon), summing to 4.8 min.", "BoltzTraP2, band interpolation and Boltzmann transport (62 atoms, 9 bands, 323 irreducible k-points): 4 s on 4 vCPUs (Intel Xeon).", "Together these used 78 vCPU-minutes."]}}